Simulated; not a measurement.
{"formula": "Na5TlSn3", "space_group": "P2_1/c", "property": "electric field gradients and quadrupole couplings", "method": {"name": "r²SCAN", "program": "dft", "known_error": "In our tests on 74 crystals, 83 quadrupole couplings of various elements lay typically 10% from the measured ones, and within 25% four times in five, though small ones can be far off."}, "notes": ["The gradients are for atoms at rest. Vzz is the tensor's principal value of largest size. A coupling is the size of eQVzz/h, for the isotope's tabulated quadrupole moment Q (Stone, IAEA, INDC(NDS)-0833, 2021). A site's number counts its element's sites in the structure's order.", "Spin–orbit coupling is left out, which can move the gradients at and beside Tl and Sn. In our tests it moved some heavy elements' by next to nothing, and Bi's in Bi₂Se₃ by over half.", "We haven't compared a gradient at Tl with measurement, so the known error doesn't cover it."], "caution": "The crystal's structure or ground state is in some doubt; see the notes after the results.", "values": {"sites": {"Na1": {"Vzz_1e21_V_per_m2": 1.0, "asymmetry": 0.79, "Vzz_axis": "at 85° to its shortest bond (to Tl)", "isotope": "23Na", "quadrupole_coupling_size_MHz": 2.53, "highest_NQR_line_MHz": 1.39}, "Na2": {"Vzz_1e21_V_per_m2": -1.22, "asymmetry": 0.18, "Vzz_axis": "towards a neighbouring Sn", "isotope": "23Na", "quadrupole_coupling_size_MHz": 3.07, "highest_NQR_line_MHz": 1.54}, "Na3": {"Vzz_1e21_V_per_m2": 1.06, "asymmetry": 0.65, "Vzz_axis": "at 79° to its shortest bond (to Tl)", "isotope": "23Na", "quadrupole_coupling_size_MHz": 2.66, "highest_NQR_line_MHz": 1.42}, "Na4": {"Vzz_1e21_V_per_m2": 0.74, "asymmetry": 0.28, "Vzz_axis": "at 75° to its shortest bond (to Sn)", "isotope": "23Na", "quadrupole_coupling_size_MHz": 1.86, "highest_NQR_line_MHz": 0.941}, "Na5": {"Vzz_1e21_V_per_m2": 0.46, "asymmetry": 0.66, "Vzz_axis": "towards a neighbouring Na", "isotope": "23Na", "quadrupole_coupling_size_MHz": 1.15, "highest_NQR_line_MHz": 0.615}, "Tl": {"Vzz_1e21_V_per_m2": -11.3, "asymmetry": 0.41}, "Sn1": {"Vzz_1e21_V_per_m2": -11.2, "asymmetry": 0.4}, "Sn2": {"Vzz_1e21_V_per_m2": 5.93, "asymmetry": 0.04}, "Sn3": {"Vzz_1e21_V_per_m2": -7.28, "asymmetry": 0.51}}}, "structure": {"cell": {"a": 7.251, "b": 13.686, "c": 11.357, "beta": 105.07}, "sites": [["Na", "4e", 0.0428, 0.088, 0.3451], ["Na", "4e", 0.0685, 0.1919, 0.0302], ["Na", "4e", 0.3386, 0.5544, 0.6595], ["Na", "4e", 0.38, 0.6096, 0.0259], ["Na", "4e", 0.4369, 0.6852, 0.3723], ["Tl", "4e", 0.223, 0.024, 0.8868], ["Sn", "4e", 0.0572, 0.6685, 0.7836], ["Sn", "4e", 0.2683, 0.0884, 0.6315], ["Sn", "4e", 0.3402, 0.2338, 0.825]], "relaxed_in": "r²SCAN", "starting_structure": "a calculated one from the Materials Project"}, "ground_state": {"method": "r²SCAN", "program": "dft", "energy_above_hull_meV_per_atom": 0, "magnetic_order": "none"}, "notes_on_the_results": {"notes": ["The remaining notes are on the crystal's structure and ground state.", "The ground state's band edges weren't searched for again with spin–orbit coupling, so its gap with that may be too wide.", "In r²SCAN, a gap as narrow as this crystal's is often half the real one, or less."]}, "run_times": {"this_property": ["r²SCAN single point with electric field gradients (36 atoms, 40 k-points): 27 s on 16 vCPUs (AMD EPYC)."]}}